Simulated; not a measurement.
{"formula": "LaMgNiSn2", "space_group": "P4/nmm", "property": "surface energy and work function", "of": {"face": "(1 1 2)", "termination": "Ni, with Sn at 0.30 Å beneath it as cut"}, "method": {"name": "r²SCAN on a slab", "program": "dft", "known_error": "In our r²SCAN tests, work functions were 0.2 eV too low on average and up to 0.7 (37 faces of 16 crystals), and five elements' mean surface energies within 21% of measurement; compounds' are untested."}, "notes": ["The slab has no spin, so any moment that Ni would take up at the face is left out.", "The surface stress is rough: in our test on one face of a metal, it went from 0.8 to 1.9 N/m with the mesh and the thickness.", "The cut breaks 9.6 La–Sn (3.39 to 3.45 Å), 4.8 La–Mg (3.83 Å), 4.8 La–Ni (3.46 Å), 4.8 Mg–Sn (2.93 Å), 4.8 Ni–Sn (2.59 Å) and 2.4 Mg–Mg (3.22 Å) bonds per nm², for the two new faces together.", "The slab is bare and stoichiometric. A learned potential (PET-OMat) chose its cut and starting positions, from which r²SCAN relaxed it. A reconstruction may have been missed, and no other thickness was tried.", "The values leave out spin–orbit coupling."], "values": {"surface_energy_J_per_m2": 0.93, "work_function_eV": 3.93, "tensile_surface_stress_averaged_over_directions_N_per_m": 0.5, "outer_atoms_move_out_from_slab_middle_A": {"Ni": -0.69}}, "structure": {"origin_choice": 2, "cell": {"a": 4.548, "c": 11.197}, "sites": [["La", "2c", 0.25, 0.25, 0.2751], ["Mg", "2a", 0.75, 0.25, 0], ["Ni", "2c", 0.25, 0.25, 0.6103], ["Sn", "2b", 0.75, 0.25, 0.5], ["Sn", "2c", 0.25, 0.25, 0.8355]], "relaxed_in": "r²SCAN", "starting_structure": "a guess, made by putting other elements into another crystal's structure, and relaxing or resizing it with learned potentials", "slab": {"atoms": 40, "thickness_A": 11.2, "surface_cell": {"a": 6.43, "b": 12.91, "gamma": 90.0}}}, "ground_state": {"method": "r²SCAN", "program": "dft", "energy_above_hull_meV_per_atom": 0, "magnetic_order": "none"}, "notes_on_the_results": {"notes": ["Relaxing forms new La–Ni bonds of 2.65 Å in place of severed ones."]}, "run_times": {"this_property": ["The learned potential PET-OMat, first guess at the structure, which DFT may not use (10 atoms): 8 s on 4 vCPUs (AMD EPYC).", "The learned potential PET-OMat, screening and relaxations of candidate slabs, 3 runs (at most 112 atoms): from 23 s (1 face) to 3.0 min (13 faces) on 16 vCPUs (AMD EPYC), summing to 3.9 min.", "r²SCAN relaxation in a fixed cell, 5 runs (cell with vacuum): from 8 s (10 atoms, 64 k-points, 5 steps) to 1.8 min (40 atoms, 18 k-points, 6 steps) on 16 vCPUs, summing to 3.5 min.", "r²SCAN single point, 8 runs: from 19 s (10 atoms, 864 k-points) to 87 s (40 atoms, 45 k-points, cell with vacuum) on 16 vCPUs, summing to 5.7 min.", "r²SCAN single point (10 atoms, 144 k-points, cell with vacuum): 62 s on 4 vCPUs (Intel Xeon).", "Together these used 3.6 vCPU-hours.", "These runs were for 5 cuts of its faces together."]}}